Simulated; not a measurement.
{"formula": "Hf3FeAl12", "space_group": "P4/mmm", "property": "relaxed structure and formation energy", "method": {"name": "r²SCAN", "program": "dft", "known_error": "On magnetic metals in our tests, it missed measured formation enthalpies by 0.08 eV per atom and volumes by 2% on average. Its competing phases and elements may have used any of our builds. Put on one zero, their energies agreed within 0.13 meV per atom in nine of ten, but about one magnetic run in fifty ended in another state."}, "notes": ["A learned potential took the relaxation's first steps, and DFT finished it. No distortion of lower symmetry was looked for, except any that an order of spins or orbitals brings, so the crystal may be unstable against one.", "The values with spin–orbit coupling rest on a further run, with no atom moved and the spins started along c. All the others leave it out.", "The hull is built from a list of measured and predicted phases of these elements, in the same method. Most of those were relaxed by a learned potential and then loosely by DFT, which in a few left the potential's cell as it was.", "In our tests the cohesive energies of 22 transition metals missed by 0.4 eV per atom on average, and a compound carries its elements' errors in proportion.", "The states at the Fermi level are averaged over about 0.1 eV.", "A label such as Hf1 counts that element's sites, in the structure's order.", "The formation energy is relative to hcp Hf, ferromagnetic bcc Fe and fcc Al.", "Our list of phases has no other structure of this formula, so none was compared.", "r²SCAN puts the magnetic metals Cr, Fe and Co too low in energy beside many of their compounds, so one that has been made can seem unstable, most of all where that element is among its competing phases. In our tests, the formation energies of CoSb, Co₂P, Zr₂Co, HfCo₂, FeGe, FeSi and Cr₃Si lay about 0.1 to 0.2 eV per atom above measured ones, but those of Pt's alloys with Cr or Fe (CrPt₃, FePt, FePt₃ and Fe₃Pt) lay about as far below.", "A non-collinear magnetic order, of which none was calculated, may be lower.", "r²SCAN can give a metal moments that are too large, or that the real one lacks, and can choose the wrong order."], "values": {"formation_energy_eV_per_atom": -0.323, "energy_above_hull_meV_per_atom": 63, "cohesive_energy_eV_per_atom": 4.5, "band_gap_eV": 0.0, "states_at_fermi_level_per_eV_per_atom": 0.32, "unenhanced_sommerfeld_coefficient_mJ_per_K2_per_mol_of_atoms": 0.75, "density_g_per_cm3": 5.91, "volume_Å3_per_atom": 16.06, "magnetic_order": "antiferromagnetic", "kind_of_order_is_decided_in_this_method": true, "net_moment_μB_per_formula_unit": 0.0, "formation_energy_with_spin_orbit_eV_per_atom": -0.323, "band_gap_with_spin_orbit_eV": 0.0, "states_at_fermi_level_with_spin_orbit_per_eV_per_atom": 0.32, "dimensions_of_bonding": 3, "is_polar": false, "nearest_neighbours_Å": {"Al–Al": 2.65, "Fe–Al": 2.65, "Hf–Al": 2.85}, "neighbours": {"Hf1 and Hf2": "12 Al at 2.85 to 2.92 Å [cuboctahedron]", "Fe": "12 Al (8 at 2.65 and 4 at 2.85 Å) [cuboctahedron]", "Al1 and Al3": "4 Hf at 2.85 Å and 8 Al at 2.87 to 2.89 Å [cuboctahedron]", "Al2": "8 Al at 2.65 Å and 4 Fe at 2.85 Å [cuboctahedron]", "Al4": "8 Al (4 at 2.85, 2 at 2.87 and 2 at 2.89 Å) and 4 Hf (2 at 2.86 and 2 at 2.87 Å) [cuboctahedron]", "Al5": "2 Fe at 2.65 Å, 8 Al (2 at 2.65, 4 at 2.85 and 2 at 2.89 Å) and 2 Hf at 2.92 Å [cuboctahedron]"}, "shortest_distances_of_other_pairs_Å": {"Hf–Fe": 3.83}, "lowest_mixture_of_other_formulas": [{"formula": "HfAl3", "space_group": "I4/mmm", "share_of_atoms": 0.742, "formation_energy_eV_per_atom": -0.439, "structure_is_from": "the Materials Project"}, {"formula": "Fe4Al13", "space_group": "C2/m", "share_of_atoms": 0.232, "formation_energy_eV_per_atom": -0.221, "structure_is_from": "the Materials Project"}, {"formula": "HfFe4Al8", "space_group": "I4/mmm", "share_of_atoms": 0.025, "formation_energy_eV_per_atom": -0.354, "structure_is_from": "the Materials Project"}], "energy_above_that_mixture_meV_per_atom": 63}, "structure": {"cell": {"a": 4.028, "c": 15.836}, "sites": [["Hf", "1a", 0, 0, 0], ["Hf", "2g", 0, 0, 0.258], ["Fe", "1b", 0, 0, 0.5], ["Al", "1c", 0.5, 0.5, 0], ["Al", "1d", 0.5, 0.5, 0.5], ["Al", "2h", 0.5, 0.5, 0.2601], ["Al", "4i", 0, 0.5, 0.1295], ["Al", "4i", 0, 0.5, 0.3914]], "relaxed_in": "r²SCAN", "before_relaxation": {"source": "a calculated one from the Alexandria database", "space_group": "P4/mmm", "cell": {"a": 4.059, "c": 15.752}, "sites": [["Hf", "1a", 0, 0, 0], ["Hf", "2g", 0, 0, 0.2589], ["Fe", "1b", 0, 0, 0.5], ["Al", "1c", 0.5, 0.5, 0], ["Al", "1d", 0.5, 0.5, 0.5], ["Al", "2h", 0.5, 0.5, 0.2623], ["Al", "4i", 0, 0.5, 0.1302], ["Al", "4i", 0, 0.5, 0.3937]]}}, "run_times": {"relaxation_and_ground_state": ["The learned potential PET-OMat, first guess at the structure, which DFT may not use (16 atoms): 8 s on 4 vCPUs (AMD EPYC).", "r²SCAN single point, 2 runs (16 atoms): 22 s (196 k-points, light settings) and 30 s (32 k-points, spin-polarised) on 4 vCPUs (Intel Xeon).", "r²SCAN single point, 18 runs (spin-polarised): from 6 s (16 atoms, 196 k-points, light settings) to 82 s (32 atoms, 200 k-points) on 16 vCPUs, summing to 7.7 min.", "r²SCAN relaxation, 4 runs (spin-polarised): from 33 s (16 atoms, 243 k-points, 5 steps) to 80 s (32 atoms, 200 k-points, 4 steps) on 16 vCPUs (Intel Xeon), summing to 3.2 min.", "r²SCAN single point (32 atoms, 243 k-points, spin-polarised): 4.7 min on 16 vCPUs (AMD EPYC).", "r²SCAN single point with band energies (32 atoms, 200 k-points, bands at 114 k-points, spin-polarised): 82 s on 16 vCPUs (Intel Xeon).", "r²SCAN single point with density of states (32 atoms, 42 k-points, 336-point k-mesh for the density of states, spin-polarised): 78 s on 16 vCPUs (Intel Xeon).", "r²SCAN+SOC single point with density of states (32 atoms, 42 k-points, 336-point k-mesh for the density of states): 5.8 min on 16 vCPUs (Intel Xeon).", "Together these used 6.5 vCPU-hours."]}}